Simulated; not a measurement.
{"material": "amorphous SiO₂/largely crystalline HfO₂ with an oxide layer of 50% In and 50% Sr", "family": "dipole layers between amorphous silica and largely crystalline hafnia", "design": {"dopant": "Sr", "codopant": "In", "share": 50}, "added_cations_1e14_per_cm2": {"In": 3.63, "Sr": 3.63}, "method": "Learned potentials made this structure. NEP89 quenched the two films, and PET-MAD relaxed them, and then, with every mass set to 25 u, melted the middle of the stack at 5000 K, held it at 3200 K for 4.5 ps, cooled it to 1400 K in 9 ps and then to 100 K, and relaxed it. r²SCAN at 500 eV (PAW, Γ point, dipole correction) then relaxed it for up to 12 steps, towards 0.12 eV/Å. Atoms tagged 0 stayed where the potentials put them, and those tagged 2 moved as one body. The undoped stacks' and crystalline oxides' values were calculated beforehand in the DFT code, with the same PAW files. A threshold shift is the vacuum step of a blank, which is the same stack with a layer of HfO₂, less this stack's.", "check_against_measurements": "This method missed its check: for six elements, differences between mean shifts were 0.32 V off, where 0.25 was allowed and predicting no change gives 0.44. That supports a large change's direction, and not its size. The other quantities are unchecked. No measured shift was compared for In. Measured with Sr alone, in other stacks: the most negative of five caps of unknown dose (Kirsch et al., Applied Physics Letters, 2008), whose shifts were 0.25 to 0.6 V in size (Sivasubramani et al., VLSI Symposium 2007).", "limits": "There is no silicon channel, gate metal or fixed charge, and the layer was put at the interface by hand. The potentials have no explicit long-range electrostatics. PET-MAD's energies favour large dipoles more than r²SCAN's do, so it probably exaggerates differences between layers. The slab's free faces can set its gap. The melt's height is fixed by an assumed volume for each oxide, which the added thickness mostly repeats.", "note": "This is one small glass. Its step scatters from glass to glass by 0.6 to 1.2 V, depending on the layer, so only the mean of many is a prediction. A state's shares are as the DFT code divides it among the atoms, and another division would give other shares.", "zero_of_the_shifts": "The blank only adds HfO₂ to HfO₂, which should shift nothing, yet its vacuum step lies 0.26 ± 0.05 V from that of the stack with no layer, for an unknown cause. So the zero of these shifts is unsure by about that much, and those from the blank were mostly more negative than the measured ones.", "threshold_shift_of_all_cells_V": {"mean": -0.814, "standard_error": 0.07, "cells": 127, "mean_from_the_stack_with_no_layer": -0.549}, "r2SCAN": {"vacuum_step_hafnia_less_silica_eV": 0.503, "slab_gap_eV": 3.362, "highest_filled_state_shares": {"Si": 0.0, "O": 0.93, "Hf": 0.01, "Sr": 0.01, "In": 0.06}, "lowest_empty_state_shares": {"Si": 0.18, "O": 0.62, "Hf": 0.01, "Sr": 0.05, "In": 0.15}, "threshold_shift_V": -1.124, "largest_force_left_eV_per_angstrom": 0.078, "dopants": {"In": {"effective_coordination_number": 4.88, "oxygen_bond_angstrom": 2.128, "share_of_its_oxygens_on_Si": 0.53, "share_of_its_oxygens_on_Hf": 0.4}, "Sr": {"effective_coordination_number": 4.78, "oxygen_bond_angstrom": 2.508, "share_of_its_oxygens_on_Si": 0.7, "share_of_its_oxygens_on_Hf": 0.25}}, "Si_O_Si_bridges": 41, "oxygens_on_one_Si": 14, "O_O_bonds": 0}, "structure_from_the_learned_potentials": {"cell_angstrom": [10.5, 10.5, 29.0], "elements": "Si O O Si Si O O O O Si O O O Si O Si O Si O O O O Si O Si Si Si Si O O Si O O O Si Si Si Si O O O O Si O O O Si O O O O O O O O Si O O O O O O O O O Si O Si O Si O Si O O O Hf O O Hf O Hf Hf Hf O O Hf Hf O Hf O O O Hf O Hf O O O O O Hf Hf O O Hf O Hf O O O O O O Hf Hf O O Hf O O O O O Hf O Hf O O O Hf O Hf O O O Hf Hf O O Hf O O O O O O O Sr O O O Sr Sr O In O In In O Sr In O", "tags": "011110101110101011011100011100110011010010000101001111111101111000100001212211212121211222211211112122212211112111122122121122222212211212112121111111111111111111", "positions_angstrom": [[6.169, 8.598, 8.41], [0.793, 7.206, 11.222], [10.169, 3.118, 9.751], [1.417, 7.785, 9.865], [8.008, 0.489, 11.023], [3.147, 6.063, 6.651], [1.135, 6.204, 13.493], [7.966, 6.501, 5.907], [5.364, 8.088, 9.728], [8.347, 8.788, 12.254], [7.152, 1.14, 14.102], [3.481, 0.656, 8.07], [7.274, 1.949, 11.338], [1.668, 5.991, 7.341], [4.471, 8.905, 12.257], [1.436, 3.488, 6.042], [3.807, 2.616, 15.14], [3.727, 1.207, 15.949], [7.749, 8.847, 8.601], [1.732, 3.711, 13.889], [5.07, 1.262, 10.051], [9.809, 4.381, 12.866], [9.06, 3.06, 6.387], [9.16, 4.525, 7.032], [2.323, 1.757, 8.258], [1.196, 3.047, 10.57], [4.052, 6.076, 16.425], [0.874, 4.696, 12.896], [2.502, 4.258, 5.028], [5.231, 5.897, 5.251], [9.045, 8.074, 9.226], [9.115, 10.347, 12.098], [0.892, 1.212, 8.78], [1.892, 6.64, 8.821], [4.312, 7.934, 10.975], [3.204, 3.977, 14.539], [6.396, 6.218, 6.395], [0.655, 7.599, 12.802], [6.425, 4.864, 7.332], [9.197, 1.808, 7.421], [7.267, 8.626, 13.475], [5.918, 7.503, 7.25], [6.14, 3.351, 6.755], [2.119, 2.193, 6.706], [5.834, 2.175, 7.824], [2.486, 2.851, 9.486], [3.899, 4.96, 5.678], [1.646, 8.793, 13.286], [10.445, 3.09, 5.447], [4.702, 3.563, 6.006], [4.269, 6.344, 11.372], [3.9, 0.047, 14.732], [1.417, 4.47, 11.342], [7.013, 9.759, 11.229], [6.57, 5.561, 12.508], [5.585, 2.155, 11.338], [5.253, 3.738, 11.2], [0.116, 8.633, 9.241], [7.493, 2.953, 5.872], [2.98, 5.008, 15.801], [8.587, 7.77, 10.783], [2.816, 8.519, 10.322], [1.05, 1.863, 11.627], [9.209, 6.753, 8.238], [0.376, 6.528, 6.42], [5.028, 0.92, 8.489], [9.609, 7.972, 13.059], [9.854, 1.72, 8.903], [5.696, 10.062, 7.989], [9.309, 6.097, 6.79], [1.32, 4.409, 7.401], [5.093, 5.121, 12.162], [7.398, 10.094, 22.154], [5.622, 8.657, 20.305], [2.144, 2.359, 23.919], [5.648, 3.73, 22.444], [4.165, 4.667, 13.438], [1.651, 9.078, 16.409], [3.9, 6.314, 23.547], [7.523, 3.426, 18.336], [2.148, 3.729, 22.446], [5.733, 10.039, 18.134], [9.147, 8.98, 22.447], [5.742, 3.457, 20.293], [5.65, 5.168, 23.97], [7.416, 2.011, 19.811], [0.399, 7.253, 19.906], [7.396, 7.568, 21.962], [0.4, 6.315, 23.547], [0.395, 7.567, 21.962], [9.148, 7.61, 23.92], [5.576, 0.958, 19.753], [2.0, 9.84, 18.37], [5.649, 10.419, 23.969], [2.096, 4.765, 18.686], [4.753, 1.147, 17.207], [7.628, 5.941, 18.228], [9.178, 3.42, 20.324], [2.145, 7.609, 23.922], [0.266, 0.602, 18.251], [2.147, 8.979, 22.448], [7.399, 6.315, 23.546], [3.892, 7.567, 21.963], [9.126, 9.569, 16.542], [0.398, 1.066, 23.544], [0.398, 10.093, 22.156], [0.438, 2.004, 19.787], [5.536, 6.185, 19.737], [2.174, 8.728, 20.246], [0.428, 3.432, 18.38], [0.394, 2.317, 21.96], [3.393, 6.377, 17.906], [3.92, 9.037, 18.313], [9.222, 4.723, 18.776], [7.358, 7.308, 19.854], [9.148, 10.418, 23.97], [3.891, 2.317, 21.961], [5.9, 4.662, 18.475], [0.399, 4.844, 22.157], [2.148, 10.418, 23.971], [2.363, 0.987, 19.625], [5.645, 2.36, 23.915], [0.329, 8.644, 18.524], [3.901, 7.529, 19.789], [2.15, 5.167, 23.972], [3.898, 1.066, 23.545], [9.145, 2.36, 23.916], [3.898, 4.843, 22.156], [5.645, 7.61, 23.918], [9.148, 3.731, 22.444], [7.544, 0.74, 18.114], [7.398, 1.066, 23.543], [3.897, 10.093, 22.157], [9.139, 0.906, 20.092], [0.371, 5.894, 18.319], [5.647, 8.981, 22.446], [3.978, 2.229, 19.822], [7.393, 2.319, 21.96], [2.14, 3.454, 20.313], [9.109, 9.853, 18.637], [9.149, 5.169, 23.97], [9.068, 8.645, 20.331], [7.399, 4.846, 22.154], [9.154, 6.131, 20.218], [6.185, 9.663, 16.206], [9.622, 1.666, 15.524], [8.849, 0.736, 9.67], [8.397, 5.229, 11.173], [2.214, 6.163, 20.117], [2.295, 1.018, 16.682], [5.512, 5.416, 16.638], [9.329, 2.09, 13.298], [7.183, 7.579, 15.79], [7.346, 8.639, 18.369], [5.806, 10.206, 13.442], [4.329, 7.338, 15.464], [2.949, 8.678, 14.904], [0.384, 0.228, 16.059], [3.94, 3.735, 18.435], [2.733, 0.223, 11.994], [7.784, 0.612, 15.933], [4.837, 1.406, 12.52]]}, "structure_after_r2SCAN": {"cell_angstrom": [10.5, 10.5, 29.0], "elements": "Si O O Si Si O O O O Si O O O Si O Si O Si O O O O Si O Si Si Si Si O O Si O O O Si Si Si Si O O O O Si O O O Si O O O O O O O O Si O O O O O O O O O Si O Si O Si O Si O O O Hf O O Hf O Hf Hf Hf O O Hf Hf O Hf O O O Hf O Hf O O O O O Hf Hf O O Hf O Hf O O O O O O Hf Hf O O Hf O O O O O Hf O Hf O O O Hf O Hf O O O Hf Hf O O Hf O O O O O O O Sr O O O Sr Sr O In O In In O Sr In O", "tags": "011110101110101011011100011100110011010010000101001111111101111000100001212211212121211222211211112122212211112111122122121122222212211212112121111111111111111111", "positions_angstrom": [[6.169, 8.598, 8.41], [0.822, 7.157, 11.191], [10.177, 3.106, 9.767], [1.43, 7.788, 9.857], [8.052, 0.408, 10.988], [3.147, 6.063, 6.651], [1.311, 6.156, 13.444], [7.966, 6.501, 5.907], [5.372, 8.05, 9.722], [8.454, 8.663, 12.175], [7.447, 1.004, 13.966], [3.481, 0.656, 8.07], [7.382, 1.902, 11.268], [1.668, 5.991, 7.341], [4.462, 8.661, 12.325], [1.436, 3.488, 6.042], [3.881, 2.269, 14.943], [3.927, 0.85, 15.772], [7.749, 8.847, 8.601], [1.807, 3.56, 13.78], [5.079, 1.217, 10.051], [9.904, 4.382, 12.908], [9.06, 3.06, 6.387], [9.16, 4.525, 7.032], [2.323, 1.757, 8.258], [1.24, 3.022, 10.534], [4.411, 5.664, 16.12], [0.978, 4.646, 12.878], [2.502, 4.258, 5.028], [5.231, 5.897, 5.251], [9.061, 8.076, 9.198], [9.2, 10.193, 11.978], [0.892, 1.212, 8.78], [1.892, 6.64, 8.821], [4.321, 7.802, 10.951], [3.319, 3.663, 14.386], [6.396, 6.218, 6.395], [0.738, 7.537, 12.779], [6.425, 4.864, 7.332], [9.197, 1.808, 7.421], [7.332, 8.437, 13.3], [5.918, 7.503, 7.25], [6.14, 3.351, 6.755], [2.119, 2.193, 6.706], [5.834, 2.175, 7.824], [2.505, 2.884, 9.432], [3.899, 4.96, 5.678], [1.675, 8.775, 13.24], [10.445, 3.09, 5.447], [4.702, 3.563, 6.006], [4.302, 6.198, 11.285], [4.147, -0.241, 14.52], [1.452, 4.441, 11.303], [7.001, 9.742, 11.161], [6.618, 5.491, 12.45], [5.706, 2.083, 11.309], [5.383, 3.657, 11.079], [0.132, 8.635, 9.229], [7.493, 2.953, 5.872], [3.182, 4.656, 15.67], [8.629, 7.706, 10.738], [2.854, 8.47, 10.318], [1.157, 1.806, 11.554], [9.209, 6.753, 8.238], [0.376, 6.528, 6.42], [5.028, 0.92, 8.489], [9.676, 7.827, 13.028], [9.854, 1.72, 8.903], [5.696, 10.062, 7.989], [9.309, 6.097, 6.79], [1.32, 4.409, 7.401], [5.167, 4.994, 12.072], [7.804, 9.462, 21.717], [6.041, 8.073, 19.873], [2.55, 1.726, 23.483], [6.054, 3.098, 22.007], [4.241, 4.402, 13.283], [2.157, 8.489, 16.029], [4.306, 5.681, 23.11], [7.919, 2.853, 17.878], [2.554, 3.096, 22.01], [6.099, 9.51, 17.802], [9.553, 8.348, 22.01], [6.141, 2.866, 19.83], [6.057, 4.536, 23.534], [7.831, 1.452, 19.401], [0.799, 6.644, 19.469], [7.803, 6.936, 21.526], [0.806, 5.683, 23.11], [0.801, 6.935, 21.526], [9.554, 6.977, 23.483], [5.997, 0.366, 19.391], [2.375, 9.255, 17.985], [6.056, 9.786, 23.533], [2.491, 4.201, 18.262], [4.952, 0.742, 17.041], [8.025, 5.379, 17.78], [9.568, 2.816, 19.875], [2.551, 6.976, 23.485], [0.615, -0.009, 17.859], [2.553, 8.347, 22.011], [7.806, 5.683, 23.109], [4.299, 6.935, 21.527], [9.466, 8.979, 16.122], [0.804, 0.433, 23.108], [0.804, 9.46, 21.72], [0.835, 1.411, 19.354], [5.953, 5.601, 19.332], [2.557, 8.115, 19.818], [0.831, 2.855, 17.957], [0.8, 1.684, 21.524], [3.83, 5.947, 17.613], [4.324, 8.527, 17.945], [9.622, 4.142, 18.335], [7.753, 6.716, 19.415], [9.554, 9.786, 23.533], [4.298, 1.684, 21.524], [6.299, 4.101, 18.053], [0.806, 4.212, 21.72], [2.555, 9.785, 23.534], [2.746, 0.393, 19.226], [6.051, 1.728, 23.479], [0.705, 8.05, 18.092], [4.309, 6.968, 19.398], [2.557, 4.535, 23.535], [4.304, 0.434, 23.108], [9.551, 1.728, 23.479], [4.304, 4.211, 21.72], [6.052, 6.977, 23.482], [9.554, 3.098, 22.008], [7.937, 0.181, 17.735], [7.805, 0.434, 23.106], [4.303, 9.46, 21.72], [9.524, 0.299, 19.702], [0.766, 5.322, 17.87], [6.054, 8.348, 22.009], [4.375, 1.639, 19.321], [7.8, 1.687, 21.523], [2.554, 2.843, 19.856], [9.495, 9.265, 18.252], [9.555, 4.536, 23.533], [9.443, 8.028, 19.888], [7.805, 4.213, 21.718], [9.549, 5.518, 19.784], [6.475, 9.336, 15.799], [10.112, 1.038, 15.126], [8.897, 0.678, 9.634], [8.497, 5.158, 11.179], [2.587, 5.553, 19.717], [2.505, 0.518, 16.4], [5.832, 4.912, 16.238], [9.578, 1.989, 13.184], [7.53, 7.148, 15.454], [7.673, 8.074, 17.914], [6.026, 10.098, 13.479], [4.694, 6.876, 15.104], [3.411, 8.266, 14.433], [0.771, -0.51, 15.596], [4.337, 3.23, 18.002], [2.896, 0.225, 12.062], [8.233, 0.149, 15.621], [5.018, 1.333, 12.519]]}, "run_times": ["melt and quench of 2 cells with the learned potential PET-MAD, 64 runs (162 atoms): 3,182 to 5,678 s each on 4 vCPUs (AMD EPYC, Intel Xeon).", "r²SCAN relaxation, 128 runs (162 atoms): 132 to 921 s each on 16 vCPUs (AMD EPYC, Intel Xeon).", "HSE06 single point, 4 runs (162 atoms): 503 to 770 s each on 16 vCPUs (AMD EPYC)."]}